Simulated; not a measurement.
{"formula": "KNa2BO3", "space_group": "Pmmn", "property": "refractive index and optical absorption", "method": {"name": "r²SCAN by independent particles, moved to HSE06's gap, without excitons, local fields, phonons or spin–orbit coupling", "program": "dft", "known_error": "In our tests on 54 crystals with direct gaps over 1.2 eV, it missed the refractive index measured below the gap by 3% on average, while Abbe numbers were about a quarter too high, and absorption near the edge was often only half the measured."}, "notes": ["The remaining notes are on the crystal's structure and ground state.", "The gap in r²SCAN is typically 20 to 30% too narrow, by our tests."], "structure": {"origin_choice": 2, "cell": {"a": 5.581, "b": 5.983, "c": 5.55}, "sites": [["K", "2a", 0.25, 0.25, 0.0779], ["Na", "4e", 0.25, 0.5208, 0.6255], ["B", "2b", 0.25, 0.75, 0.2041], ["O", "2b", 0.25, 0.75, 0.9558], ["O", "4f", 0.5371, 0.25, 0.6648]], "relaxed_in": "r²SCAN", "starting_structure": "a measured one from the Crystallography Open Database"}, "values": {"refractive_index_at_long_wavelengths": 1.54, "electronic_permittivity": 2.38, "refractive_index_at_589_nm": 1.56, "refractive_index_at_589_nm_by_polarisation": {"along a": 1.56, "along b": 1.53, "along c": 1.58}, "birefringence_at_long_wavelengths": 0.048, "birefringence_at_589_nm": 0.052, "abbe_number": 55, "onset_of_direct_absorption_at_1_per_μm_eV": 5.66, "onset_above_band_gap_eV": 0.99, "onset_of_direct_absorption_at_10_per_μm_eV": 6.85, "direct_absorption_at_589_nm_per_μm": 0, "efficiency_of_an_ideal_solar_cell_0.5_μm_thick_by_direct_absorption_percent": 0.0}, "ground_state": {"method": "r²SCAN", "program": "dft", "energy_above_hull_meV_per_atom": 0, "magnetic_order": "none"}, "notes_on_the_results": {"notes": ["Every transition is moved up by 1.05 eV, which makes the least direct gap 4.99 eV, as in HSE06. The band gap in HSE06 is 4.68 eV, and without phonons nothing is absorbed between the two.", "The transition across r²SCAN's least direct gap, at Γ, is forbidden or nearly so: its Kane energy 2|p|²/m is under 0.01 eV. The first transition at that point whose mean Kane energy is 1 eV or more lies 0.63 eV higher.", "Direct absorption that is under 1 per μm, but can still matter in a thick piece, begins at the least direct gap of 4.99 eV.", "Some polarisation reaches 1 per μm at 5.62 eV, and at 6.48 eV all of them do, a spread of 0.86 eV. By axis, it is first reached at 5.62 eV along a, 6.48 eV along b and 6.00 eV along c.", "Up to 12 eV, the mean ε₂, smoothed, has a peak of 3.8 at 9.3 eV.", "The onsets share the error of HSE06's gap. In our tests on crystals other than halides to which it gave 4 to 6 eV, HSE06 missed 14 measured band gaps by 0.4 eV on average, nearly always too narrow, and 28 edges of absorption by as much, either way."]}, "run_times": {"this_property": ["HSE06 single point with band energies (14 atoms, 36 k-points, bands at 5 k-points): 16 s on 16 vCPUs (AMD EPYC).", "r²SCAN single point with independent-particle optics, 2 runs (14 atoms, 96 k-points): 13 s (1 k-point for the optics, 25 empty bands) and 2.7 min (41 empty bands) on 4 vCPUs (AMD EPYC).", "Together these used 16 vCPU-minutes."]}}